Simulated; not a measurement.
{"formula": "Y3InB", "space_group": "Pm-3m", "property": "electric field gradients and quadrupole couplings", "method": {"name": "r²SCAN", "program": "dft", "known_error": "In our tests on 74 crystals, 83 quadrupole couplings of various elements lay typically 10% from the measured ones, and within 25% four times in five, though small ones can be far off."}, "notes": ["The gradients are for atoms at rest. Vzz is the tensor's principal value of largest size.", "Spin–orbit coupling is left out, which can move the gradients at and beside In. In our tests it moved some heavy elements' by next to nothing, and Bi's in Bi₂Se₃ by over half."], "values": {"sites": {"Y": {"Vzz_1e21_V_per_m2": -19.5, "asymmetry": 0.0, "Vzz_axis": "along ⟨100⟩ (towards a neighbouring B)"}, "In": {"Vzz_1e21_V_per_m2": 0.0}, "B": {"Vzz_1e21_V_per_m2": 0.0}}}, "structure": {"cell": {"a": 5.049}, "sites": [["Y", "3c", 0, 0.5, 0.5], ["In", "1a", 0, 0, 0], ["B", "1b", 0.5, 0.5, 0.5]], "relaxed_in": "r²SCAN", "starting_structure": "a calculated one from the Alexandria database"}, "ground_state": {"method": "r²SCAN", "program": "dft", "energy_above_hull_meV_per_atom": 83, "magnetic_order": "none"}, "notes_on_the_results": {"notes": ["Among the atoms of Y, Vzz lies along 3 different directions."]}, "run_times": {"this_property": ["r²SCAN single point with electric field gradients, 2 runs (5 atoms): 11 s (1,458 k-points) and 18 s (3,456 k-points) on 4 vCPUs (Intel Xeon)."]}}